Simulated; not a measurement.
{"formula": "Rb2KCaF5", "space_group": "P4/mmm", "property": "relaxed structure and formation energy", "method": {"name": "r²SCAN", "program": "dft", "known_error": "On oxides and halides in our tests, it missed measured formation enthalpies by 0.07 eV per atom and volumes by 1% on average. Its competing phases and elements may have used any of our builds. Put on one zero, their energies agreed within 0.13 meV per atom in nine of ten, but about one magnetic run in fifty ended in another state."}, "notes": ["A learned potential took the relaxation's first steps, and DFT finished it. No distortion of lower symmetry was looked for, except any that an order of spins or orbitals brings, so the crystal may be unstable against one.", "The hull is built from a list of measured and predicted phases of these elements, in the same method. Most of those were relaxed by a learned potential and then loosely by DFT, which in a few left the potential's cell as it was.", "A label such as F1 counts that element's sites, in the structure's order.", "The formation energy is relative to bcc Rb, bcc K, fcc Ca and F₂ molecules.", "Our list of phases has no other structure of this formula, so none was compared.", "The gap of a halide in r²SCAN is typically 25 to 35% too narrow, by our tests."], "values": {"formation_energy_eV_per_atom": -3.319, "energy_above_hull_meV_per_atom": 36, "cohesive_energy_eV_per_atom": 4.3, "band_gap_eV": 6.12, "gap_is_direct": false, "least_direct_gap_eV": 6.14, "density_g_per_cm3": 3.15, "volume_Å3_per_atom": 20.22, "magnetic_order": "none", "dimensions_of_bonding": 3, "is_polar": false, "nearest_neighbours_Å": {"Ca–F": 2.17, "K–F": 2.55, "Rb–F": 2.71}, "neighbours": {"Rb": "9 F (1 at 2.71, 4 at 3.03 and 4 at 3.08 Å)", "K": "6 F (2 at 2.55 and 4 at 3.07 Å, the nearest two 180° apart) [KF₆ octahedron, uneven bonds]", "Ca": "6 F (4 at 2.17 and 2 at 2.26 Å) [CaF₆ octahedron]", "F1": "2 Rb at 2.71 Å (180° apart) and 4 K at 3.07 Å", "F2": "2 Ca at 2.17 Å (180° apart) and 4 Rb at 3.03 Å", "F3": "1 Ca at 2.26 Å, 1 K at 2.55 Å and 4 Rb at 3.08 Å"}, "shortest_distances_of_other_pairs_Å": {"Rb–Ca": 3.73}, "lowest_mixture_of_other_formulas": [{"formula": "RbCaF3", "space_group": "Pm-3m", "share_of_atoms": 0.556, "formation_energy_eV_per_atom": -3.72, "structure_is_from": "the Materials Project"}, {"formula": "KF", "space_group": "Fm-3m", "share_of_atoms": 0.222, "formation_energy_eV_per_atom": -2.929, "structure_is_from": "the Materials Project"}, {"formula": "RbF", "space_group": "Fm-3m", "share_of_atoms": 0.222, "formation_energy_eV_per_atom": -2.87, "structure_is_from": "the Materials Project"}], "energy_above_that_mixture_meV_per_atom": 36}, "structure": {"cell": {"a": 4.349, "c": 9.622}, "sites": [["Rb", "2g", 0, 0, 0.2812], ["K", "1c", 0.5, 0.5, 0], ["Ca", "1d", 0.5, 0.5, 0.5], ["F", "1a", 0, 0, 0], ["F", "2e", 0, 0.5, 0.5], ["F", "2h", 0.5, 0.5, 0.2654]], "relaxed_in": "r²SCAN", "before_relaxation": {"source": "a calculated one from the Alexandria database", "space_group": "P4/mmm", "cell": {"a": 4.415, "c": 9.748}, "sites": [["Rb", "2g", 0, 0, 0.2791], ["K", "1c", 0.5, 0.5, 0], ["Ca", "1d", 0.5, 0.5, 0.5], ["F", "1a", 0, 0, 0], ["F", "2e", 0, 0.5, 0.5], ["F", "2h", 0.5, 0.5, 0.265]]}}, "notes_on_the_results": {"notes": ["Through its 6 F, Ca shares corners with 4 Ca (Ca–F–Ca 180°). That count leaves out Rb and K.", "No moments survive from a start with parallel spins.", "The band gap is indirect, from A to Γ. The least direct gap lies at Γ."]}, "run_times": {"relaxation_and_ground_state": ["The learned potential PET-MAD, first guess at the structure, which DFT may not use (9 atoms): 13 s on 4 vCPUs (AMD EPYC).", "r²SCAN single point, 2 runs (9 atoms): 11 s (196 k-points) and 13 s (64 k-points, spin-polarised) on 4 vCPUs (Intel Xeon).", "r²SCAN relaxation (9 atoms, 64 k-points, 4 steps): 12 s on 4 vCPUs (Intel Xeon).", "r²SCAN single point with band energies, 2 runs (9 atoms, 64 k-points): 8 s (bands at 6 k-points) and 14 s (bands at 59 k-points) on 4 vCPUs (Intel Xeon).", "Together these used 4.7 vCPU-minutes."]}}